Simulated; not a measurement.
{"formula": "InTaO4", "space_group": "P2/c", "property": "the band gap in LAK, TASK, mTASK or HLE17, semilocal stand-ins for a hybrid", "method": {"name": "a meta-GGA made for gaps, starting from the crystal as relaxed in r²SCAN", "program": "VASP 6.6.1", "settings": {"functional": "HLE17"}, "run_in": "HLE17", "in_general": "Each meta-GGA is self-consistent on the ground state's structure and magnetic order, without spin–orbit coupling. In our tests against measured gaps, mean errors for s–p semiconductors and wide-gap insulators were: TASK +0.1 and −0.5 eV, mTASK +0.4 and +0.5, LAK −0.2 and −2.4, HLE17 −0.3 and −1.7, and r²SCAN −0.6 and −2.5. All were low for oxides with empty d shells, and TASK averaged −0.7 in oxides and fluorides. VASP gives the levels, and our own scripts find the band edges. Any check in GPAW calls Libxc through a wrapper of our own for LAK and HLE17, and makes some of its PAW files afresh.", "caveats": ["HLE17's authors scaled its exchange and correlation empirically, partly to match semiconductors' measured band gaps, and this crystal may have been among those used."]}, "values": {"band_gap_in_HLE17_in_eV": 3.94, "excess_of_the_least_direct_gap_over_the_band_gap_in_HLE17_in_eV": 0.17}, "structure": {"cell": {"a": 4.843, "b": 5.799, "c": 5.168, "beta": 91.31}, "sites": [["In", "2e", 0, 0.1772, 0.25], ["Ta", "2f", 0.5, 0.6733, 0.25], ["O", "4g", 0.2404, 0.1202, 0.5994], ["O", "4g", 0.2856, 0.3969, 0.0633]], "relaxed_in": "r²SCAN", "starting_structure": "a measured one from the Crystallography Open Database"}, "notes_on_the_results": {"notes": ["Band gap in HLE17, by VASP, on the structure that r²SCAN gave: 3.94 eV, indirect, from a point near k = (0.33, 0, −0.27) to a point near k = (0.14, 0, 0.47). The least direct gap is 4.11 eV, at a point near k = (0.22, 0.03, −0.43). Here k is in the reciprocal axes of the conventional cell.", "Band gap in r²SCAN itself, by our DFT code in the ground state: 4.26 eV, indirect, from a point near k = (0.33, 0, −0.26) to a point near k = (0.13, 0, 0.45)."]}, "run_times": {"this_calculation": ["VASP, HLE17 ground state and band-edge search (12 atoms, 72 k-points): 7.6 min on 16 vCPUs (AMD EPYC)."]}}